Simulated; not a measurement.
{"pair": "Ne–Rb", "atomic_numbers": [10, 37], "series": ["Short-range repulsion between Ne and another atom", "Short-range repulsion between Rb and another atom"], "about": "The energy of two neutral atoms as they're pushed together, over that of the separate atoms in the same method. It sets how an ion scatters and slows in plasma etching, sputtering and implantation. Each value is that of the lowest electronic state found with the nuclei at rest. A real collision can be too fast to stay in that state, and can eject electrons, and in a solid the neighbours change the last few eV.", "method": "All-electron calculations in PySCF, spin-unrestricted, with scalar relativity (spin-free X2C), Gaussian nuclei, density fitting and no spin–orbit coupling. The basis is Dyall's uncontracted all-electron triple-zeta one, to which we added even-tempered diffuse functions, and d and f functions in its gaps. It has no counterpoise correction. Of the functionals, r²SCAN is the main one, and only ωB97M-V has a term for dispersion.", "search": "At each distance r²SCAN searched the spins and the numbers of filled σ, π, δ and φ orbitals, in the like double-zeta basis, with real orbitals and the symmetry C2v. It moved one electron at a time, tried the neighbouring distances' configurations and orbitals, and tried opposite spins on the two atoms. The other methods ranked up to twelve of its configurations within 2 eV of its lowest, in that basis. Its own lowest few and each of theirs were then run in the triple-zeta basis, where each method gives its lowest. They all start from r²SCAN's orbitals, so they can miss a state that it puts higher or lacks, as where Hartree–Fock would part the two spins further, or slide into another of the same symmetry. No solution's stability was tested, so one may be a saddle point, and too high. For each free atom, up to eight within 2 eV were run in every method. A d-block atom was also run from every high-spin filling of its s and d orbitals, and of their hybrids. Under about 100 eV, Hartree–Fock then made a like search of its own for the pair, and gives the lower of its two results. MP2 and CCSD(T) weren't run on that search's states.", "correlated_methods": "CCSD(T) is unrestricted MP2 in the triple-zeta basis, plus the difference between CCSD(T) and MP2 in the double-zeta one, without its highest empty orbitals. For the pair it's the lowest over the configurations that are lowest in r²SCAN, ωB97M-V or MP2. A run with an amplitude over 0.6 has broken down, and isn't counted, for the pair or for an atom. CCSD(T) also needs the same Hartree–Fock determinant in both bases. So under 100 eV it isn't given where a jump in the difference between their MP2 correlation energies suggests otherwise, as at about 0.2% of points. MP2 and CCSD(T) correlate the outer 35 of the 47 electrons, and are given only at distances where a gap still lies between those and the rest. In MP2 tests of four heavy pairs that freeze shallow shells, that raised the repulsion by up to 4% at 20 to 110 eV, and by up to 16% at a few eV.", "formulas": "ZBL, Kr–C and Molière aren't calculations of this pair. They're the general screened Coulomb formulas that simulators of sputtering and implantation use, with the last two on Firsov's screening length, as in SDTrimSP's manual (Mutzke et al., report IPP 2019-02).", "numerical_checks": "A sample of 89 pairs was searched again, about twice as widely. Atoms with open d shells are the hardest to search, and there is one such atom in 39 of those pairs, and two in 14. Of the sample's 1845 distances, the second search was over 0.05 eV lower at 5 (at worst by 0.08 eV, for Mg–La at 2.2 Å, or 4% of its energy of 2.11 eV), and the first at 4 (at worst by 0.12 eV, for Br–Zr at 2 Å, or 7.1% of its energy of -1.67 eV). At 24 test geometries of 12 pairs, a much finer grid, exact integrals on the same density, and dropping fewer nearly dependent functions each moved r²SCAN's repulsion by at most 0.004 eV, and at most 0.7%.", "lab_check": "This sort of pair hasn't been checked against measurements, which we have only for pairs of noble gases. Pairs of noble gases missed our check against 26 curves of 14 pairs, which were fitted to the scattering of fast beams between 1954 and 1974, and mostly come from one review (Leonas, Sov. Phys. Usp. 15, 266 (1973)). At the middles of those curves, from 0.4 to 78 eV, r²SCAN's closest approach is off by a mean 5.4% (the mark was 5%, the signed mean is +3.7% and the worst 13%), CCSD(T)'s by 5.4% and the ZBL formula's by 9.7%. In its changes between pairs, of a mean 0.61 Å, r²SCAN is off by 21% (the mark was a third), with the right sign in 219 of the 222 over 0.1 Å.", "free_atoms_in_r²SCAN": {"Ne": {"spin": 0, "highest_filled_level_eV": -13.97}, "Rb": {"spin": 1, "highest_filled_level_eV": -2.49}}, "energies_eV": [{"distance_Å": 0.2, "r²SCAN": 7139.8, "LDA": 7126.9, "PBE0": 7137.8, "ωB97M-V": 7141.3, "Hartree–Fock": 7147.8, "MP2": 7142.7, "CCSD(T)": 7143.2, "ZBL": 7034.9, "Kr–C": 7069.9, "Molière": 6838.2}, {"distance_Å": 0.25, "r²SCAN": 4509.3, "LDA": 4498.6, "PBE0": 4508.0, "ωB97M-V": 4510.9, "Hartree–Fock": 4517.8, "MP2": 4512.3, "CCSD(T)": 4512.9, "ZBL": 4385.4, "Kr–C": 4456.2, "Molière": 4383.2}, {"distance_Å": 0.3, "r²SCAN": 2962.0, "LDA": 2953.2, "PBE0": 2960.8, "ωB97M-V": 2963.2, "Hartree–Fock": 2968.7, "MP2": 2963.7, "CCSD(T)": 2964.2, "ZBL": 2890.1, "Kr–C": 2971.1, "Molière": 2997.9}, {"distance_Å": 0.35, "r²SCAN": 2018.2, "LDA": 2010.4, "PBE0": 2016.9, "ωB97M-V": 2018.7, "Hartree–Fock": 2023.1, "MP2": 2019.1, "CCSD(T)": 2019.1, "ZBL": 1984.7, "Kr–C": 2060.9, "Molière": 2146.6}, {"distance_Å": 0.4, "r²SCAN": 1425.0, "LDA": 1418.1, "PBE0": 1423.9, "ωB97M-V": 1425.5, "Hartree–Fock": 1429.0, "MP2": 1425.7, "CCSD(T)": 1425.7, "ZBL": 1407.4, "Kr–C": 1472.8, "Molière": 1588.9}, {"distance_Å": 0.45, "r²SCAN": 1040.8, "LDA": 1034.5, "PBE0": 1039.8, "ωB97M-V": 1041.2, "Hartree–Fock": 1044.5, "MP2": 1041.5, "CCSD(T)": 1041.4, "ZBL": 1024.2, "Kr–C": 1077.7, "Molière": 1205.2}, {"distance_Å": 0.5, "r²SCAN": 781.9, "LDA": 776.3, "PBE0": 781.1, "ωB97M-V": 782.4, "Hartree–Fock": 785.7, "MP2": 782.7, "CCSD(T)": 782.8, "ZBL": 761.5, "Kr–C": 804.1, "Molière": 931.0}, {"distance_Å": 0.6, "r²SCAN": 460.0, "LDA": 455.6, "PBE0": 459.5, "ωB97M-V": 460.5, "Hartree–Fock": 463.7, "MP2": 460.7, "CCSD(T)": 460.9, "ZBL": 442.9, "Kr–C": 469.3, "Molière": 577.7}, {"distance_Å": 0.7, "r²SCAN": 271.8, "LDA": 268.7, "PBE0": 271.5, "ωB97M-V": 272.3, "Hartree–Fock": 274.0, "MP2": 272.2, "CCSD(T)": 272.2, "ZBL": 271.2, "Kr–C": 287.8, "Molière": 371.4}, {"distance_Å": 0.8, "r²SCAN": 163.5, "LDA": 161.0, "PBE0": 163.2, "ωB97M-V": 163.7, "Hartree–Fock": 164.9, "MP2": 163.7, "CCSD(T)": 163.6, "ZBL": 172.6, "Kr–C": 183.4, "Molière": 244.5}, {"distance_Å": 0.9, "r²SCAN": 102.6, "LDA": 100.6, "PBE0": 102.3, "ωB97M-V": 102.8, "Hartree–Fock": 103.7, "MP2": 102.8, "CCSD(T)": 102.8, "ZBL": 113.2, "Kr–C": 120.4, "Molière": 163.8}, {"distance_Å": 1.0, "r²SCAN": 67.59, "LDA": 65.85, "PBE0": 67.35, "ωB97M-V": 67.69, "Hartree–Fock": 68.67, "MP2": 67.86, "CCSD(T)": 67.82, "ZBL": 75.98, "Kr–C": 80.87, "Molière": 111.1}, {"distance_Å": 1.1, "r²SCAN": 46.51, "LDA": 44.97, "PBE0": 46.3, "ωB97M-V": 46.57, "Hartree–Fock": 47.58, "MP2": 46.81, "CCSD(T)": 46.78, "ZBL": 52.04, "Kr–C": 55.34, "Molière": 76.17}, {"distance_Å": 1.2, "r²SCAN": 32.87, "LDA": 31.51, "PBE0": 32.7, "ωB97M-V": 32.93, "Hartree–Fock": 33.97, "MP2": 33.18, "CCSD(T)": 33.18, "ZBL": 36.26, "Kr–C": 38.42, "Molière": 52.66}, {"distance_Å": 1.3, "r²SCAN": 23.4, "LDA": 22.18, "PBE0": 23.26, "ωB97M-V": 23.46, "Hartree–Fock": 24.47, "MP2": 23.67, "CCSD(T)": 23.7, "ZBL": 25.66, "Kr–C": 26.99, "Molière": 36.66}, {"distance_Å": 1.4, "r²SCAN": 16.56, "LDA": 15.49, "PBE0": 16.44, "ωB97M-V": 16.63, "Hartree–Fock": 17.53, "MP2": 16.77, "CCSD(T)": 16.82, "ZBL": 18.41, "Kr–C": 19.13, "Molière": 25.68}, {"distance_Å": 1.5, "r²SCAN": 11.59, "LDA": 10.68, "PBE0": 11.51, "ωB97M-V": 11.66, "Hartree–Fock": 12.43, "MP2": 11.76, "CCSD(T)": 11.81, "ZBL": 13.38, "Kr–C": 13.66, "Molière": 18.07}, {"distance_Å": 1.6, "r²SCAN": 8.034, "LDA": 7.262, "PBE0": 7.978, "ωB97M-V": 8.092, "Hartree–Fock": 8.72, "MP2": 8.16, "CCSD(T)": 8.203, "ZBL": 9.843, "Kr–C": 9.819, "Molière": 12.78}, {"distance_Å": 1.8, "r²SCAN": 3.76, "LDA": 3.238, "PBE0": 3.751, "ωB97M-V": 3.805, "Hartree–Fock": 4.207, "MP2": 3.851, "CCSD(T)": 3.875, "ZBL": 5.5, "Kr–C": 5.146, "Molière": 6.462}, {"distance_Å": 2.0, "r²SCAN": 1.718, "LDA": 1.374, "PBE0": 1.736, "ωB97M-V": 1.75, "Hartree–Fock": 2.011, "MP2": 1.794, "CCSD(T)": 1.804, "ZBL": 3.192, "Kr–C": 2.738, "Molière": 3.308}, {"distance_Å": 2.2, "r²SCAN": 0.776, "LDA": 0.55, "PBE0": 0.805, "ωB97M-V": 0.799, "Hartree–Fock": 0.977, "MP2": 0.843, "CCSD(T)": 0.846, "ZBL": 1.912, "Kr–C": 1.474, "Molière": 1.711}, {"distance_Å": 2.4, "r²SCAN": 0.353, "LDA": 0.203, "PBE0": 0.383, "ωB97M-V": 0.371, "Hartree–Fock": 0.498, "MP2": 0.413, "CCSD(T)": 0.412, "ZBL": 1.176, "Kr–C": 0.8, "Molière": 0.892}, {"distance_Å": 2.6, "r²SCAN": 0.168, "LDA": 0.063, "PBE0": 0.192, "ωB97M-V": 0.182, "Hartree–Fock": 0.278, "MP2": 0.219, "CCSD(T)": 0.218, "ZBL": 0.739, "Kr–C": 0.438, "Molière": 0.468}, {"distance_Å": 2.8, "r²SCAN": 0.087, "LDA": 0.01, "PBE0": 0.105, "ωB97M-V": 0.099, "Hartree–Fock": 0.174, "MP2": 0.131, "CCSD(T)": 0.129, "ZBL": 0.472, "Kr–C": 0.241, "Molière": 0.247}, {"distance_Å": 3.0, "r²SCAN": 0.051, "LDA": -0.01, "PBE0": 0.062, "ωB97M-V": 0.061, "Hartree–Fock": 0.121, "MP2": 0.087, "CCSD(T)": 0.086, "ZBL": 0.305, "Kr–C": 0.133, "Molière": 0.131}], "closest_approach": {"about": "The turning point of a head-on collision with that energy in the centre-of-mass frame, by interpolating each method's energies.", "values": [{"energy_eV": 1, "distance_Å": {"r²SCAN": 2.136, "LDA": 2.071, "PBE0": 2.143, "ωB97M-V": 2.142, "Hartree–Fock": 2.193, "MP2": 2.154, "CCSD(T)": 2.155, "ZBL": 2.469, "Kr–C": 2.327, "Molière": 2.365}, "formulas'_errors_in_%_of_r²SCAN's_distance": {"ZBL": 15.6, "Kr–C": 8.9, "Molière": 10.7}, "of_the_methods_but_Hartree–Fock": {"spread_in_%_of_r²SCAN's_distance": 3.9, "against_ZBL": "all stop the atoms closer together"}}, {"energy_eV": 3, "distance_Å": {"r²SCAN": 1.858, "LDA": 1.818, "PBE0": 1.858, "ωB97M-V": 1.862, "Hartree–Fock": 1.891, "MP2": 1.866, "CCSD(T)": 1.867, "ZBL": 2.024, "Kr–C": 1.971, "Molière": 2.029}, "formulas'_errors_in_%_of_r²SCAN's_distance": {"ZBL": 8.9, "Kr–C": 6.1, "Molière": 9.2}, "of_the_methods_but_Hartree–Fock": {"spread_in_%_of_r²SCAN's_distance": 2.6, "against_ZBL": "all stop the atoms closer together"}}, {"energy_eV": 10, "distance_Å": {"r²SCAN": 1.541, "LDA": 1.517, "PBE0": 1.539, "ωB97M-V": 1.542, "Hartree–Fock": 1.562, "MP2": 1.545, "CCSD(T)": 1.546, "ZBL": 1.595, "Kr–C": 1.594, "Molière": 1.671}, "formulas'_errors_in_%_of_r²SCAN's_distance": {"ZBL": 3.5, "Kr–C": 3.5, "Molière": 8.5}, "of_the_methods_but_Hartree–Fock": {"spread_in_%_of_r²SCAN's_distance": 1.9, "against_ZBL": "all stop the atoms closer together"}}, {"energy_eV": 30, "distance_Å": {"r²SCAN": 1.227, "LDA": 1.214, "PBE0": 1.225, "ωB97M-V": 1.227, "Hartree–Fock": 1.238, "MP2": 1.23, "CCSD(T)": 1.23, "ZBL": 1.254, "Kr–C": 1.27, "Molière": 1.356}, "formulas'_errors_in_%_of_r²SCAN's_distance": {"ZBL": 2.2, "Kr–C": 3.5, "Molière": 10.5}, "of_the_methods_but_Hartree–Fock": {"spread_in_%_of_r²SCAN's_distance": 1.3, "against_ZBL": "all stop the atoms closer together"}}, {"energy_eV": 100, "distance_Å": {"r²SCAN": 0.906, "LDA": 0.901, "PBE0": 0.905, "ωB97M-V": 0.906, "Hartree–Fock": 0.908, "MP2": 0.906, "CCSD(T)": 0.906, "ZBL": 0.93, "Kr–C": 0.946, "Molière": 1.028}, "formulas'_errors_in_%_of_r²SCAN's_distance": {"ZBL": 2.7, "Kr–C": 4.4, "Molière": 13.5}, "of_the_methods_but_Hartree–Fock": {"spread_in_%_of_r²SCAN's_distance": 0.6, "against_ZBL": "all stop the atoms closer together"}}, {"energy_eV": 300, "distance_Å": {"r²SCAN": 0.681, "LDA": 0.679, "PBE0": 0.681, "ωB97M-V": 0.681, "Hartree–Fock": 0.683, "MP2": 0.681, "CCSD(T)": 0.681, "ZBL": 0.679, "Kr–C": 0.691, "Molière": 0.75}, "formulas'_errors_in_%_of_r²SCAN's_distance": {"ZBL": -0.3, "Kr–C": 1.5, "Molière": 10.2}, "of_the_methods_but_Hartree–Fock": {"spread_in_%_of_r²SCAN's_distance": 0.4, "against_ZBL": "all stop the atoms farther apart"}}, {"energy_eV": 1000, "distance_Å": {"r²SCAN": 0.4567, "LDA": 0.4557, "PBE0": 0.4566, "ωB97M-V": 0.4568, "Hartree–Fock": 0.4574, "MP2": 0.4569, "CCSD(T)": 0.4569, "ZBL": 0.4539, "Kr–C": 0.4625, "Molière": 0.4858}, "formulas'_errors_in_%_of_r²SCAN's_distance": {"ZBL": -0.6, "Kr–C": 1.3, "Molière": 6.4}, "of_the_methods_but_Hartree–Fock": {"spread_in_%_of_r²SCAN's_distance": 0.3, "against_ZBL": "all stop the atoms farther apart"}}, {"energy_eV": 3000, "distance_Å": {"r²SCAN": 0.2984, "LDA": 0.298, "PBE0": 0.2984, "ωB97M-V": 0.2985, "Hartree–Fock": 0.2987, "MP2": 0.2985, "CCSD(T)": 0.2985, "ZBL": 0.2953, "Kr–C": 0.2987, "Molière": 0.2999}, "formulas'_errors_in_%_of_r²SCAN's_distance": {"ZBL": -1.0, "Kr–C": 0.1, "Molière": 0.5}, "of_the_methods_but_Hartree–Fock": {"spread_in_%_of_r²SCAN's_distance": 0.2, "against_ZBL": "all stop the atoms farther apart"}}]}, "momentum_transfer_cross_section": {"about": "The classical scattering integral of 1 − cos θ over the impact area, at that energy in the centre-of-mass frame, by our own quadrature. A calculated curve counts only where it's positive, so the pair's attraction is left out. The nuclear stopping is the energy that the moving atom loses to one at rest, integrated over the impact area, and so is that area times half its loss in a head-on collision. It's for the elements' mean masses, and leaves out electronic stopping.", "values": [{"energy_eV": 100, "area_Å²": {"r²SCAN": 3.13, "LDA": 3.08, "PBE0": 3.12, "ωB97M-V": 3.13, "Hartree–Fock": 3.15, "MP2": 3.13, "CCSD(T)": 3.13, "ZBL": 3.29, "Kr–C": 3.4, "Molière": 3.97}, "formulas'_errors_in_%_of_r²SCAN's_area": {"ZBL": 5.1, "Kr–C": 8.7, "Molière": 27.0}, "nuclear_stopping": {"Ne on Rb": {"energy_in_the_laboratory_eV": 124, "eV_Å²": {"r²SCAN": 119.0, "ZBL": 126.0}}, "Rb on Ne": {"energy_in_the_laboratory_eV": 524, "eV_Å²": {"r²SCAN": 506.0, "ZBL": 532.0}}}}, {"energy_eV": 300, "area_Å²": {"r²SCAN": 1.77, "LDA": 1.76, "PBE0": 1.77, "ωB97M-V": 1.78, "Hartree–Fock": 1.78, "MP2": 1.78, "CCSD(T)": 1.78, "ZBL": 1.81, "Kr–C": 1.88, "Molière": 2.23}, "formulas'_errors_in_%_of_r²SCAN's_area": {"ZBL": 2.2, "Kr–C": 6.0, "Molière": 25.8}, "nuclear_stopping": {"Ne on Rb": {"energy_in_the_laboratory_eV": 371, "eV_Å²": {"r²SCAN": 203.0, "ZBL": 208.0}}, "Rb on Ne": {"energy_in_the_laboratory_eV": 1571, "eV_Å²": {"r²SCAN": 862.0, "ZBL": 881.0}}}}, {"energy_eV": 1000, "area_Å²": {"r²SCAN": 0.87, "LDA": 0.866, "PBE0": 0.87, "ωB97M-V": 0.871, "Hartree–Fock": 0.874, "MP2": 0.871, "CCSD(T)": 0.871, "ZBL": 0.853, "Kr–C": 0.887, "Molière": 1.02}, "formulas'_errors_in_%_of_r²SCAN's_area": {"ZBL": -2.0, "Kr–C": 1.9, "Molière": 16.7}, "nuclear_stopping": {"Ne on Rb": {"energy_in_the_laboratory_eV": 1236, "eV_Å²": {"r²SCAN": 332.0, "ZBL": 326.0}}, "Rb on Ne": {"energy_in_the_laboratory_eV": 5235, "eV_Å²": {"r²SCAN": 1410.0, "ZBL": 1380.0}}}}, {"energy_eV": 3000, "area_Å²": {"r²SCAN": 0.39, "LDA": 0.389, "PBE0": 0.39, "ωB97M-V": 0.39, "Hartree–Fock": 0.391, "MP2": 0.39, "CCSD(T)": 0.39, "ZBL": 0.384, "Kr–C": 0.396, "Molière": 0.419}, "formulas'_errors_in_%_of_r²SCAN's_area": {"ZBL": -1.6, "Kr–C": 1.6, "Molière": 7.4}, "nuclear_stopping": {"Ne on Rb": {"energy_in_the_laboratory_eV": 3708, "eV_Å²": {"r²SCAN": 447.0, "ZBL": 440.0}}, "Rb on Ne": {"energy_in_the_laboratory_eV": 15706, "eV_Å²": {"r²SCAN": 1890.0, "ZBL": 1860.0}}}}]}, "electronic_states": {"about": "In r²SCAN. The screening is the energy as a share of the bare nuclei's repulsion. The spin is the excess of electrons with one spin over those with the other, or 2S. Where S² is well over S(S + 1), the determinant mixes several spin states, and its spin needn't be the true ground state's. Other methods' spins are given where their lowest configuration's differs. A dipole is positive if the second atom's end is. The next configuration's energy is over the lowest's, and is given only where one that was run lies within 1 eV. It has to differ in its numbers of σ, π, δ or φ electrons, or of doubly filled orbitals.", "values": [{"distance_Å": 0.2, "screening": 0.268, "electrons": "20 σ, 20 π, 7 δ", "spin": 3, "S²": 3.75, "highest_filled_level_eV": -4.07, "dipole_D": 0.05, "starts_tried": 18}, {"distance_Å": 0.25, "screening": 0.212, "electrons": "21 σ, 20 π, 6 δ", "spin": 3, "S²": 3.75, "highest_filled_level_eV": -4.3, "dipole_D": -0.22, "next_configuration_eV": 0.97, "starts_tried": 17}, {"distance_Å": 0.3, "screening": 0.167, "electrons": "21 σ, 20 π, 6 δ", "spin": 3, "S²": 3.75, "highest_filled_level_eV": -3.42, "dipole_D": 0.25, "next_configuration_eV": 0.46, "starts_tried": 18}, {"distance_Å": 0.35, "screening": 0.133, "electrons": "22 σ, 20 π, 5 δ", "spin": 1, "S²": 0.75, "highest_filled_level_eV": -4.5, "dipole_D": 2.42, "next_configuration_eV": 0.63, "starts_tried": 13}, {"distance_Å": 0.4, "screening": 0.107, "electrons": "22 σ, 20 π, 5 δ", "spin": 1, "S²": 0.75, "highest_filled_level_eV": -4.1, "dipole_D": 2.86, "starts_tried": 13}, {"distance_Å": 0.45, "screening": 0.0879, "electrons": "22 σ, 20 π, 5 δ", "spin": 1, "S²": 0.75, "highest_filled_level_eV": -3.78, "dipole_D": 3.16, "starts_tried": 13}, {"distance_Å": 0.5, "screening": 0.0734, "electrons": "22 σ, 20 π, 5 δ", "spin": 1, "S²": 0.76, "highest_filled_level_eV": -3.44, "dipole_D": 3.27, "starts_tried": 13}, {"distance_Å": 0.6, "screening": 0.0518, "electrons": "22 σ, 20 π, 5 δ", "spin": 1, "S²": 0.76, "highest_filled_level_eV": -2.38, "dipole_D": 2.57, "starts_tried": 14}, {"distance_Å": 0.7, "screening": 0.0357, "electrons": "22 σ, 20 π, 5 δ", "spin": 1, "S²": 0.76, "highest_filled_level_eV": -1.39, "dipole_D": 0.74, "next_configuration_eV": 0.2, "starts_tried": 10}, {"distance_Å": 0.8, "screening": 0.0245, "electrons": "23 σ, 20 π, 4 δ", "spin": 1, "S²": 0.76, "highest_filled_level_eV": -2.41, "dipole_D": 1.38, "next_configuration_eV": 0.45, "starts_tried": 8}, {"distance_Å": 0.9, "screening": 0.0173, "electrons": "23 σ, 20 π, 4 δ", "spin": 1, "S²": 0.76, "highest_filled_level_eV": -2.45, "dipole_D": 1.2, "next_configuration_eV": 0.64, "starts_tried": 8}, {"distance_Å": 1.0, "screening": 0.0127, "electrons": "23 σ, 20 π, 4 δ", "spin": 1, "S²": 0.75, "highest_filled_level_eV": -2.47, "dipole_D": 0.76, "next_configuration_eV": 0.78, "starts_tried": 8}, {"distance_Å": 1.1, "screening": 0.0096, "electrons": "23 σ, 20 π, 4 δ", "spin": 1, "S²": 0.75, "highest_filled_level_eV": -2.48, "dipole_D": 0.33, "next_configuration_eV": 0.92, "starts_tried": 8}, {"distance_Å": 1.2, "screening": 0.0074, "electrons": "23 σ, 20 π, 4 δ", "spin": 1, "S²": 0.75, "highest_filled_level_eV": -2.47, "dipole_D": 0.09, "starts_tried": 8}, {"distance_Å": 1.3, "screening": 0.00571, "electrons": "23 σ, 20 π, 4 δ", "spin": 1, "S²": 0.75, "highest_filled_level_eV": -2.45, "dipole_D": 0.0, "starts_tried": 8}, {"distance_Å": 1.4, "screening": 0.00435, "electrons": "23 σ, 20 π, 4 δ", "spin": 1, "S²": 0.75, "highest_filled_level_eV": -2.41, "dipole_D": -0.05, "starts_tried": 8}, {"distance_Å": 1.5, "screening": 0.00326, "electrons": "23 σ, 20 π, 4 δ", "spin": 1, "S²": 0.75, "highest_filled_level_eV": -2.38, "dipole_D": -0.14, "starts_tried": 8}, {"distance_Å": 1.6, "screening": 0.00241, "electrons": "23 σ, 20 π, 4 δ", "spin": 1, "S²": 0.75, "highest_filled_level_eV": -2.36, "dipole_D": -0.28, "starts_tried": 8}, {"distance_Å": 1.8, "screening": 0.00127, "electrons": "23 σ, 20 π, 4 δ", "spin": 1, "S²": 0.75, "highest_filled_level_eV": -2.35, "dipole_D": -0.61, "starts_tried": 8}, {"distance_Å": 2.0, "screening": 0.000645, "electrons": "23 σ, 20 π, 4 δ", "spin": 1, "S²": 0.75, "highest_filled_level_eV": -2.35, "dipole_D": -0.95, "starts_tried": 8}, {"distance_Å": 2.2, "screening": 0.00032, "electrons": "23 σ, 20 π, 4 δ", "spin": 1, "S²": 0.75, "highest_filled_level_eV": -2.36, "dipole_D": -1.17, "starts_tried": 8}, {"distance_Å": 2.4, "screening": 0.000159, "electrons": "23 σ, 20 π, 4 δ", "spin": 1, "S²": 0.75, "highest_filled_level_eV": -2.37, "dipole_D": -1.28, "starts_tried": 8}, {"distance_Å": 2.6, "screening": 8.19e-05, "electrons": "23 σ, 20 π, 4 δ", "spin": 1, "S²": 0.75, "highest_filled_level_eV": -2.38, "dipole_D": -1.28, "starts_tried": 8}, {"distance_Å": 2.8, "screening": 4.58e-05, "electrons": "23 σ, 20 π, 4 δ", "spin": 1, "S²": 0.75, "highest_filled_level_eV": -2.4, "dipole_D": -1.22, "starts_tried": 8}, {"distance_Å": 3.0, "screening": 2.9e-05, "electrons": "23 σ, 20 π, 4 δ", "spin": 1, "S²": 0.75, "highest_filled_level_eV": -2.41, "dipole_D": -1.12, "starts_tried": 8}]}, "convergence_with_the_basis": [{"distance_Å": 0.3, "r²SCAN_eV": {"double_zeta": 2984.8, "triple_zeta": 2962.0, "quadruple_zeta": 2960.5}, "triple_over_quadruple_in_%": 0.1}, {"distance_Å": 0.7, "r²SCAN_eV": {"double_zeta": 273.9, "triple_zeta": 271.8, "quadruple_zeta": 271.5}, "triple_over_quadruple_in_%": 0.1}, {"distance_Å": 1.2, "r²SCAN_eV": {"double_zeta": 33.22, "triple_zeta": 32.87, "quadruple_zeta": 32.81}, "triple_over_quadruple_in_%": 0.2}, {"distance_Å": 1.8, "r²SCAN_eV": {"double_zeta": 3.779, "triple_zeta": 3.76, "quadruple_zeta": 3.752}, "triple_over_quadruple_in_%": 0.2}], "against_VASP": {"about": "How close VASP's PAW files can come. These are other runs than those above: r²SCAN without spin and with Fermi smearing of 0.3 eV, for the pair and its atoms, so that both codes treat spin and occupations alike. The values are free energies. VASP had its PBE-made files, a cubic box of 11 Å and the stated cutoff. Its error is against PySCF with all electrons, and includes those of its frozen cores, its overlapping spheres, its cutoff and its box, and that of PySCF's basis. The box's reached 3.5% in tests with Cs, at 3 eV. VASP's error is given as a percentage only where the all-electron repulsion is over 3 eV. A null is a run that didn't converge or finish, as VASP's may not where its spheres overlap far.", "values": [{"distance_Å": 0.8, "all_electrons_eV": 163.4, "VASP_eV": {"Ne and Rb_pv at 400 eV": 245.3, "Ne and Rb_sv at 400 eV": 199.5, "Ne_GW and Rb_sv_GW at 900 eV": 182.4}, "error_in_%": {"Ne and Rb_pv at 400 eV": 50.1, "Ne and Rb_sv at 400 eV": 22.1, "Ne_GW and Rb_sv_GW at 900 eV": 11.6}}, {"distance_Å": 0.9, "all_electrons_eV": 102.5, "VASP_eV": {"Ne and Rb_pv at 400 eV": 173.7, "Ne and Rb_sv at 400 eV": 134.0, "Ne_GW and Rb_sv_GW at 900 eV": 122.0}, "error_in_%": {"Ne and Rb_pv at 400 eV": 69.3, "Ne and Rb_sv at 400 eV": 30.7, "Ne_GW and Rb_sv_GW at 900 eV": 19.0}}, {"distance_Å": 1.0, "all_electrons_eV": 67.55, "VASP_eV": {"Ne and Rb_pv at 400 eV": 123.2, "Ne and Rb_sv at 400 eV": 91.21, "Ne_GW and Rb_sv_GW at 900 eV": 79.6}, "error_in_%": {"Ne and Rb_pv at 400 eV": 82.4, "Ne and Rb_sv at 400 eV": 35.0, "Ne_GW and Rb_sv_GW at 900 eV": 17.8}}, {"distance_Å": 1.1, "all_electrons_eV": 46.46, "VASP_eV": {"Ne and Rb_pv at 400 eV": 87.05, "Ne and Rb_sv at 400 eV": 62.19, "Ne_GW and Rb_sv_GW at 900 eV": 52.38}, "error_in_%": {"Ne and Rb_pv at 400 eV": 87.3, "Ne and Rb_sv at 400 eV": 33.8, "Ne_GW and Rb_sv_GW at 900 eV": 12.7}}, {"distance_Å": 1.2, "all_electrons_eV": 32.83, "VASP_eV": {"Ne and Rb_pv at 400 eV": 60.72, "Ne and Rb_sv at 400 eV": 42.05, "Ne_GW and Rb_sv_GW at 900 eV": 35.11}, "error_in_%": {"Ne and Rb_pv at 400 eV": 84.9, "Ne and Rb_sv at 400 eV": 28.1, "Ne_GW and Rb_sv_GW at 900 eV": 6.9}}, {"distance_Å": 1.3, "all_electrons_eV": 23.36, "VASP_eV": {"Ne and Rb_pv at 400 eV": 41.59, "Ne and Rb_sv at 400 eV": 28.1, "Ne_GW and Rb_sv_GW at 900 eV": 23.79}, "error_in_%": {"Ne and Rb_pv at 400 eV": 78.0, "Ne and Rb_sv at 400 eV": 20.3, "Ne_GW and Rb_sv_GW at 900 eV": 1.8}}, {"distance_Å": 1.4, "all_electrons_eV": 16.53, "VASP_eV": {"Ne and Rb_pv at 400 eV": 27.89, "Ne and Rb_sv at 400 eV": 18.7, "Ne_GW and Rb_sv_GW at 900 eV": 16.34}, "error_in_%": {"Ne and Rb_pv at 400 eV": 68.8, "Ne and Rb_sv at 400 eV": 13.2, "Ne_GW and Rb_sv_GW at 900 eV": -1.1}}, {"distance_Å": 1.5, "all_electrons_eV": 11.56, "VASP_eV": {"Ne and Rb_pv at 400 eV": 18.36, "Ne and Rb_sv at 400 eV": 12.52, "Ne_GW and Rb_sv_GW at 900 eV": 11.37}, "error_in_%": {"Ne and Rb_pv at 400 eV": 58.8, "Ne and Rb_sv at 400 eV": 8.3, "Ne_GW and Rb_sv_GW at 900 eV": -1.7}}, {"distance_Å": 1.6, "all_electrons_eV": 8.005, "VASP_eV": {"Ne and Rb_pv at 400 eV": 11.93, "Ne and Rb_sv at 400 eV": 8.45, "Ne_GW and Rb_sv_GW at 900 eV": 7.928}, "error_in_%": {"Ne and Rb_pv at 400 eV": 49.1, "Ne and Rb_sv at 400 eV": 5.6, "Ne_GW and Rb_sv_GW at 900 eV": -1.0}}, {"distance_Å": 1.8, "all_electrons_eV": 3.733, "VASP_eV": {"Ne and Rb_pv at 400 eV": 4.99, "Ne and Rb_sv at 400 eV": 3.85, "Ne_GW and Rb_sv_GW at 900 eV": 3.742}, "error_in_%": {"Ne and Rb_pv at 400 eV": 33.7, "Ne and Rb_sv at 400 eV": 3.1, "Ne_GW and Rb_sv_GW at 900 eV": 0.3}}, {"distance_Å": 2.0, "all_electrons_eV": 1.692, "VASP_eV": {"Ne and Rb_pv at 400 eV": 2.109, "Ne and Rb_sv at 400 eV": 1.722, "Ne_GW and Rb_sv_GW at 900 eV": 1.687}}]}, "run_times": ["a free atom's levels in PySCF, in r²SCAN and then Hartree–Fock, to choose its frozen core, 2 runs (1 atoms): 2 to 5 s each on 16 vCPUs (AMD EPYC).", "all-electron runs of a free atom in PySCF: a search of its configurations in r²SCAN, and then LDA, PBE0, ωB97M-V, Hartree–Fock, MP2 and CCSD(T), 2 runs (1 atoms): 15 to 52 s each on 16 vCPUs (AMD EPYC).", "all-electron runs of the pair at each distance in PySCF: a search of its configurations in r²SCAN, and then LDA, PBE0, ωB97M-V, Hartree–Fock, MP2 and CCSD(T) (2 atoms): 2,253 s on 32 vCPUs (AMD EPYC).", "a search of the pair's configurations, in all-electron Hartree–Fock in PySCF (2 atoms): 226 s on 16 vCPUs (AMD EPYC).", "all-electron r²SCAN single points without spin in PySCF, of the pair and its atoms (2 atoms): 48 s on 16 vCPUs (AMD EPYC)."]}